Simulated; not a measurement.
{"material": "amorphous SiO₂/largely crystalline HfO₂ with an oxide layer of 50% La and 50% Li", "family": "dipole layers between amorphous silica and largely crystalline hafnia", "design": {"dopant": "La", "codopant": "Li", "share": 50}, "added_cations_1e14_per_cm2": {"La": 3.63, "Li": 3.63}, "method": "Learned potentials made this structure. NEP89 quenched the two films, and PET-MAD relaxed them, and then, with every mass set to 25 u, melted the middle of the stack at 5000 K, held it at 3200 K for 4.5 ps, cooled it to 1400 K in 9 ps and then to 100 K, and relaxed it. r²SCAN at 500 eV (PAW, Γ point, dipole correction) then relaxed it for up to 12 steps, towards 0.12 eV/Å. Atoms tagged 0 stayed where the potentials put them, and those tagged 2 moved as one body. The undoped stacks' and crystalline oxides' values were calculated beforehand in the DFT code, with the same PAW files. A threshold shift is the vacuum step of a blank, which is the same stack with a layer of HfO₂, less this stack's.", "check_against_measurements": "This method missed its check: for six elements, differences between mean shifts were 0.32 V off, where 0.25 was allowed and predicting no change gives 0.44. That supports a large change's direction, and not its size. The other quantities are unchecked. No measured shift was compared for Li.", "limits": "There is no silicon channel, gate metal or fixed charge, and the layer was put at the interface by hand. The potentials have no explicit long-range electrostatics. PET-MAD's energies favour large dipoles more than r²SCAN's do, so it probably exaggerates differences between layers. The slab's free faces can set its gap. The melt's height is fixed by an assumed volume for each oxide, which the added thickness mostly repeats.", "note": "This is one small glass. Its step scatters from glass to glass by 0.6 to 1.2 V, depending on the layer, so only the mean of many is a prediction. A state's shares are as the DFT code divides it among the atoms, and another division would give other shares.", "zero_of_the_shifts": "The blank only adds HfO₂ to HfO₂, which should shift nothing, yet its vacuum step lies 0.26 ± 0.05 V from that of the stack with no layer, for an unknown cause. So the zero of these shifts is unsure by about that much, and those from the blank were mostly more negative than the measured ones.", "threshold_shift_of_all_cells_V": {"mean": -0.989, "standard_error": 0.079, "cells": 128, "mean_from_the_stack_with_no_layer": -0.724}, "r2SCAN": {"vacuum_step_hafnia_less_silica_eV": -0.762, "slab_gap_eV": 4.289, "highest_filled_state_shares": {"O": 0.95, "Si": 0.0, "Hf": 0.05, "La": 0.0, "Li": 0.0}, "lowest_empty_state_shares": {"O": 0.43, "Si": 0.02, "Hf": 0.14, "La": 0.41, "Li": 0.01}, "threshold_shift_V": -0.62, "largest_force_left_eV_per_angstrom": 0.09, "dopants": {"La": {"effective_coordination_number": 5.8, "oxygen_bond_angstrom": 2.47, "share_of_its_oxygens_on_Si": 0.4, "share_of_its_oxygens_on_Hf": 0.75}, "Li": {"effective_coordination_number": 3.32, "oxygen_bond_angstrom": 1.96, "share_of_its_oxygens_on_Si": 0.5, "share_of_its_oxygens_on_Hf": 0.57}}, "Si_O_Si_bridges": 43, "oxygens_on_one_Si": 10, "O_O_bonds": 0}, "structure_from_the_learned_potentials": {"cell_angstrom": [10.5, 10.5, 29.0], "elements": "O O O O O O O O Si O Si O O O Si O Si O O Si O Si O O Si Si Si O O O Si O O O Si O Si O O O Si O O O O O O O O Si Si Si Si O Si O O O O Si O O Si O Si O Si O O O Si Si Hf O O Hf Hf O O O O Hf O O O O O Hf O Hf O O O O Hf O O Hf O Hf O Hf O O O O O O Hf O O O O Hf Hf Hf O Hf O O Hf O O O Hf O Hf O O O Hf Hf O O Hf O Hf O O O Hf O Hf O La O O La O Li O O La La Li O O Li O Li", "tags": "0010101011011011001010000001111001010101011010001010001011110011101010112121222212122121111211212112121222112222121121221121221221221121111212111111111111111111", "positions_angstrom": [[5.346, 7.885, 5.814], [6.791, 5.822, 6.215], [7.495, 10.262, 11.038], [0.037, 2.566, 7.03], [5.943, 5.744, 12.685], [3.437, 4.273, 8.449], [8.828, 8.66, 13.808], [1.665, 0.792, 6.062], [5.558, 9.351, 14.533], [8.005, 2.133, 10.603], [1.586, 2.216, 6.824], [7.32, 5.157, 10.279], [1.567, 9.701, 10.695], [2.336, 8.826, 7.561], [8.179, 0.705, 9.818], [1.689, 3.369, 10.207], [7.77, 0.373, 6.663], [4.191, 5.452, 6.191], [7.788, 3.99, 12.566], [1.474, 7.513, 8.037], [5.897, 2.305, 12.099], [8.383, 5.905, 6.484], [7.542, 0.557, 8.259], [5.347, 9.317, 8.011], [9.937, 8.491, 6.274], [5.214, 8.133, 9.125], [2.143, 9.734, 6.2], [0.373, 7.339, 13.237], [6.868, 10.177, 15.019], [3.828, 8.431, 9.872], [0.02, 9.981, 11.16], [5.153, 6.782, 8.21], [8.458, 3.424, 8.35], [3.452, 1.708, 12.594], [2.932, 2.97, 9.264], [4.923, 0.077, 11.066], [5.375, 6.476, 6.613], [5.845, 8.958, 12.891], [8.534, 5.994, 8.11], [2.699, 7.688, 12.017], [9.028, 3.075, 6.852], [8.137, 1.599, 13.376], [9.911, 4.745, 10.083], [8.937, 9.77, 6.364], [8.471, 6.472, 12.308], [9.098, 7.178, 5.738], [3.725, 9.862, 5.759], [1.899, 6.135, 7.257], [9.75, 0.285, 9.938], [8.52, 4.809, 9.22], [6.096, 9.518, 11.38], [2.922, 4.879, 7.018], [5.168, 9.394, 6.382], [10.449, 7.977, 7.729], [9.398, 7.734, 12.624], [0.84, 8.941, 5.495], [6.217, 8.218, 10.384], [10.482, 0.087, 12.65], [9.729, 8.534, 11.252], [0.58, 4.165, 11.074], [6.382, 10.398, 5.949], [2.355, 1.893, 8.211], [2.402, 8.332, 10.542], [4.156, 2.369, 10.104], [7.519, 2.441, 12.15], [8.192, 1.866, 6.155], [4.579, 1.624, 11.462], [2.261, 3.598, 6.227], [1.584, 7.284, 9.623], [8.988, 4.465, 6.0], [1.718, 6.589, 12.746], [7.305, 5.407, 11.901], [3.9, 2.404, 23.079], [9.725, 5.73, 18.57], [2.611, 4.157, 23.449], [0.123, 0.889, 18.079], [1.234, 4.156, 21.98], [0.112, 9.406, 21.683], [7.892, 5.899, 21.489], [7.887, 9.401, 21.488], [6.376, 9.09, 17.767], [3.897, 9.404, 23.08], [3.611, 8.004, 18.533], [5.365, 5.905, 21.682], [5.051, 7.654, 23.501], [9.499, 2.828, 18.425], [2.638, 9.404, 21.497], [3.593, 1.648, 14.539], [7.065, 6.294, 17.358], [2.556, 5.215, 15.718], [0.737, 4.295, 15.974], [7.856, 7.653, 23.441], [6.54, 0.632, 19.897], [5.574, 2.184, 15.072], [1.234, 7.657, 21.981], [1.404, 5.422, 11.731], [2.606, 0.654, 23.451], [2.591, 9.632, 19.311], [4.678, 5.717, 18.883], [3.902, 5.904, 23.077], [1.192, 0.588, 19.854], [6.486, 4.156, 21.974], [3.738, 0.518, 18.829], [10.297, 7.657, 23.505], [5.053, 4.155, 23.502], [2.608, 7.657, 23.453], [6.848, 1.787, 17.567], [7.083, 4.131, 19.702], [9.145, 9.404, 23.072], [2.642, 5.908, 21.496], [0.115, 2.406, 21.683], [5.361, 9.406, 21.684], [8.945, 0.426, 19.114], [9.147, 2.405, 23.073], [7.414, 1.581, 15.691], [5.202, 7.186, 17.566], [5.048, 0.655, 23.504], [7.77, 2.216, 19.279], [7.855, 0.657, 23.437], [10.295, 0.655, 23.501], [0.282, 7.545, 18.017], [1.696, 1.203, 14.941], [7.858, 4.157, 23.45], [6.738, 7.546, 19.874], [6.478, 0.656, 21.972], [7.889, 2.413, 21.489], [7.563, 9.407, 19.366], [0.118, 5.907, 21.688], [10.3, 4.154, 23.503], [5.643, 7.94, 15.332], [1.232, 0.656, 21.979], [9.147, 5.903, 23.075], [4.392, 5.846, 16.245], [1.448, 2.337, 17.794], [6.481, 7.656, 21.971], [8.967, 8.234, 18.461], [2.863, 6.078, 19.424], [3.443, 3.656, 14.955], [1.395, 7.625, 19.82], [2.64, 2.402, 21.498], [7.812, 5.917, 19.213], [5.362, 2.406, 21.684], [0.523, 4.1, 18.039], [10.376, 7.8, 16.102], [0.676, 9.646, 14.823], [1.649, 4.376, 19.724], [0.051, 3.306, 12.3], [10.28, 2.713, 14.406], [1.799, 5.965, 17.623], [2.635, 2.041, 19.479], [4.178, 10.16, 14.668], [2.542, 6.276, 14.074], [8.03, 8.266, 16.09], [5.963, 4.503, 14.913], [8.515, 10.353, 13.039], [1.116, 9.543, 17.745], [9.52, 0.673, 16.09], [4.761, 7.158, 12.773], [8.029, 3.435, 15.407], [5.437, 0.529, 18.258]]}, "structure_after_r2SCAN": {"cell_angstrom": [10.5, 10.5, 29.0], "elements": "O O O O O O O O Si O Si O O O Si O Si O O Si O Si O O Si Si Si O O O Si O O O Si O Si O O O Si O O O O O O O O Si Si Si Si O Si O O O O Si O O Si O Si O Si O O O Si Si Hf O O Hf Hf O O O O Hf O O O O O Hf O Hf O O O O Hf O O Hf O Hf O Hf O O O O O O Hf O O O O Hf Hf Hf O Hf O O Hf O O O Hf O Hf O O O Hf Hf O O Hf O Hf O O O Hf O Hf O La O O La O Li O O La La Li O O Li O Li", "tags": "0010101011011011001010000001111001010101011010001010001011110011101010112121222212122121111211212112121222112222121121221121221221221121111212111111111111111111", "positions_angstrom": [[5.346, 7.885, 5.814], [6.791, 5.822, 6.215], [7.565, 10.185, 11.026], [0.037, 2.566, 7.03], [5.956, 5.672, 12.655], [3.437, 4.273, 8.449], [8.788, 8.56, 13.634], [1.665, 0.792, 6.062], [5.475, 9.18, 14.41], [7.963, 2.086, 10.562], [1.586, 2.216, 6.824], [7.279, 5.068, 10.239], [1.584, 9.711, 10.632], [2.336, 8.826, 7.561], [8.19, 0.666, 9.8], [1.664, 3.323, 10.17], [7.77, 0.373, 6.663], [4.191, 5.452, 6.191], [7.791, 3.92, 12.53], [1.474, 7.513, 8.037], [5.853, 2.316, 12.064], [8.383, 5.905, 6.484], [7.542, 0.557, 8.259], [5.347, 9.317, 8.011], [9.937, 8.491, 6.274], [5.214, 8.133, 9.125], [2.143, 9.734, 6.2], [0.35, 7.264, 13.095], [6.802, 9.968, 14.884], [3.855, 8.45, 9.892], [0.025, 9.955, 11.08], [5.153, 6.782, 8.21], [8.458, 3.424, 8.35], [3.432, 1.492, 12.468], [2.932, 2.97, 9.264], [5.046, 0.075, 10.911], [5.375, 6.476, 6.613], [5.762, 8.866, 12.767], [8.534, 5.994, 8.11], [2.694, 7.68, 11.991], [9.028, 3.075, 6.852], [8.062, 1.473, 13.278], [9.923, 4.78, 10.047], [8.937, 9.77, 6.364], [8.491, 6.386, 12.155], [9.098, 7.178, 5.738], [3.725, 9.862, 5.759], [1.899, 6.135, 7.257], [9.77, 0.284, 9.871], [8.52, 4.809, 9.22], [6.139, 9.463, 11.31], [2.922, 4.879, 7.018], [5.168, 9.394, 6.382], [10.449, 7.977, 7.729], [9.394, 7.665, 12.455], [0.84, 8.941, 5.495], [6.283, 8.174, 10.312], [10.447, 0.034, 12.575], [9.768, 8.482, 11.105], [0.572, 4.143, 11.018], [6.382, 10.398, 5.949], [2.355, 1.893, 8.211], [2.417, 8.341, 10.525], [4.173, 2.375, 10.065], [7.476, 2.388, 12.096], [8.192, 1.866, 6.155], [4.597, 1.566, 11.378], [2.261, 3.598, 6.227], [1.618, 7.274, 9.613], [8.988, 4.465, 6.0], [1.722, 6.545, 12.656], [7.296, 5.328, 11.855], [3.82, 2.12, 22.801], [9.63, 5.454, 18.336], [2.531, 3.873, 23.171], [0.034, 0.642, 17.856], [1.154, 3.872, 21.701], [0.032, 9.122, 21.405], [7.812, 5.615, 21.21], [7.807, 9.117, 21.21], [6.296, 8.846, 17.514], [3.817, 9.12, 22.802], [3.512, 7.733, 18.266], [5.285, 5.621, 21.403], [4.971, 7.37, 23.222], [9.423, 2.55, 18.178], [2.558, 9.12, 21.218], [3.553, 1.466, 14.412], [6.984, 6.007, 17.061], [2.492, 5.006, 15.519], [0.671, 4.068, 15.739], [7.776, 7.369, 23.163], [6.446, 0.349, 19.63], [5.523, 1.98, 14.928], [1.154, 7.373, 21.703], [1.465, 5.358, 11.655], [2.526, 0.37, 23.173], [2.51, 9.366, 19.031], [4.614, 5.47, 18.658], [3.822, 5.62, 22.799], [1.114, 0.307, 19.586], [6.406, 3.872, 21.696], [3.65, 0.242, 18.522], [10.217, 7.373, 23.226], [4.973, 3.871, 23.224], [2.528, 7.373, 23.174], [6.74, 1.53, 17.36], [6.996, 3.856, 19.427], [9.065, 9.12, 22.794], [2.562, 5.624, 21.218], [0.035, 2.123, 21.405], [5.281, 9.122, 21.406], [8.861, 0.157, 18.88], [9.067, 2.121, 22.795], [7.367, 1.376, 15.514], [5.141, 6.965, 17.361], [4.968, 0.372, 23.226], [7.689, 1.94, 19.035], [7.775, 0.373, 23.159], [10.215, 0.371, 23.223], [0.183, 7.26, 17.782], [1.668, 1.0, 14.798], [7.778, 3.874, 23.172], [6.632, 7.264, 19.579], [6.398, 0.372, 21.694], [7.809, 2.129, 21.211], [7.482, 9.141, 19.11], [0.038, 5.623, 21.41], [10.22, 3.87, 23.225], [5.525, 7.721, 15.115], [1.152, 0.372, 21.701], [9.067, 5.619, 22.797], [4.309, 5.621, 16.069], [1.368, 2.081, 17.542], [6.401, 7.372, 21.693], [8.878, 7.967, 18.196], [2.79, 5.811, 19.168], [3.385, 3.474, 14.728], [1.316, 7.361, 19.554], [2.56, 2.118, 21.219], [7.712, 5.634, 18.938], [5.282, 2.122, 21.405], [0.435, 3.835, 17.791], [10.293, 7.488, 15.874], [0.677, 9.423, 14.755], [1.573, 4.102, 19.457], [-0.001, 3.272, 12.202], [10.274, 2.458, 14.236], [1.71, 5.706, 17.389], [2.572, 1.773, 19.186], [4.093, 9.971, 14.579], [2.51, 6.225, 13.998], [7.96, 8.009, 15.854], [5.934, 4.31, 14.829], [8.516, 10.255, 12.94], [1.03, 9.281, 17.453], [9.465, 0.392, 15.885], [4.747, 7.041, 12.875], [7.983, 3.232, 15.315], [5.368, 0.253, 17.983]]}, "run_times": ["melt and quench of 2 cells with the learned potential PET-MAD, 64 runs (160 atoms): 3,018 to 5,734 s each on 4 vCPUs (AMD EPYC, Intel Xeon).", "r²SCAN relaxation, 128 runs (160 atoms): 147 to 932 s each on 16 vCPUs (AMD EPYC, Intel Xeon).", "HSE06 single point, 4 runs (160 atoms): 391 to 880 s each on 16 vCPUs (AMD EPYC, Intel Xeon)."]}